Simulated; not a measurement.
{"formula": "Y3RuIn3Si2", "space_group": "P-62m", "property": "plasma frequency and Fermi velocity", "method": {"name": "r²SCAN", "program": "The DFT code and BoltzTraP2 26.3.1", "known_error": "In our tests on 28 metals, its plasma frequencies missed the measured ones by 13% in the median and were mostly too high, most of all in the magnets Fe and FeSn, at 1.7 and 2.6 times the measured."}, "notes": ["BoltzTraP2 interpolated the bands from 231 irreducible k-points. The sums over the Fermi surface are at 300 K, without spin–orbit coupling. The plasma frequency is Drude's, unscreened. All electrons are taken to have one mean free path λ, which isn't calculated. Correlations that make electrons heavier are left out."], "structure": {"cell": {"a": 7.229, "c": 4.316}, "sites": [["Y", "3f", 0.4087, 0, 0], ["Ru", "1a", 0, 0, 0], ["In", "3g", 0.756, 0, 0.5], ["Si", "2d", "1/3", "2/3", 0.5]], "relaxed_in": "r²SCAN", "starting_structure": "a calculated one from the Alexandria database"}, "values": {"plasma_frequency_eV": 2.29, "rms_fermi_velocity_1e5_m_per_s": 3.74, "resistivity_times_mean_free_path_1e-16_ohm_m2": 37.6, "lowest_plasma_frequency_eV": 2.11, "highest_plasma_frequency_eV": 2.61, "resistivity_times_mean_free_path_along_best_axis_1e-16_ohm_m2": 28.5, "resistivity_times_mean_free_path_along_worst_axis_1e-16_ohm_m2": 44.8}, "ground_state": {"method": "r²SCAN", "program": "dft", "energy_above_hull_meV_per_atom": 99, "magnetic_order": "none"}, "notes_on_the_results": {"notes": ["The plasma frequency is 2.11 eV in the ab plane and 2.61 along c, with a root mean square of 2.29. On their own k-mesh, these sums have 0.31 states per eV and atom at the Fermi level.", "The resistivity times λ is 44.8 × 10⁻¹⁶ Ω m² in the ab plane and 28.5 along c, with a harmonic mean of 37.6."]}, "run_times": {"this_property": ["r²SCAN single point with band energies, 2 runs (9 atoms, 324 k-points): 28 s (bands at 48 k-points) and 48 s (bands at 96 k-points) on 4 vCPUs (Intel Xeon).", "r²SCAN single point with band energies, 3 runs (9 atoms, 324 k-points): from 10 s to 27 s (both of those: bands at 320 k-points) on 16 vCPUs, summing to 53 s.", "BoltzTraP2, band interpolation and Boltzmann transport, 3 runs (9 atoms): from 4 s (5 bands, 48 irreducible k-points) to 5 s (6 bands, 231 irreducible k-points) on 4 vCPUs (Intel Xeon), summing to 13 s.", "Together these used 20 vCPU-minutes."]}}